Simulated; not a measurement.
{"formula": "MnH2C6O4S", "space_group": "C2/c", "property": "one free layer's structure and bands, and the energy to peel it off the crystal", "method": {"name": "r²SCAN+rVV10, with HSE06 for the gap that is marked so", "program": "dft", "known_error": "Layers with moments or a Hubbard U are all but untested against measurement, and in our tests of r²SCAN+rVV10 on others its exfoliation energies lay within the wide scatter of measurements for three crystals and 35% under the one measurement for a fourth, the gaps of 11 monolayers were on average a fifth narrower than tunnelling spectra give on a substrate (which itself narrows them), and the ionisation energies of three dichalcogenides were within 0.15 eV of the usual values on a substrate, so that with the narrow gaps their affinities came out 0.4 to 0.6 eV too large, while wide-gap BN's ionisation energy was 1.5 eV too small. Those tests were all without HSE06."}, "notes": ["The gap is called direct or indirect in the zone of the layer's magnetic cell.", "Here k is in the reciprocal vectors of the layer's cell.", "The layer's values leave out spin–orbit coupling.", "The free layer keeps the order of spins that it has within the crystal, and no other was tried.", "The shortest contact between the crystal's layers is H–S.", "The layer was relaxed with about 14 Å of vacuum between its images, keeping its symmetry, and wasn't tested for distortions or unstable vibrations. Its cell is converged to about 0.3% by its stress, with any steps made between relaxations in fixed cells.", "The space group and the ground state are the bulk crystal's, as are the sizes of the errors in the later notes, though their warnings about the method hold for the layer too.", "The remaining notes are on the crystal's structure and ground state.", "Without a U, the gap in r²SCAN+rVV10 of a compound with moments on an open d shell can be several times too narrow.", "r²SCAN+rVV10 can choose the wrong magnetic order, or give one to a crystal that really has none."], "caution": "Some of these results are doubtful; see the notes after them.", "values": {"exfoliation_energy_meV_per_Å2": 10.8, "exfoliation_energy_meV_per_atom": 10, "layer_band_gap_eV": 2.32, "layer_gap_is_direct": null, "layer_least_direct_gap_eV": 2.34, "layer_least_direct_gap_at": "Γ", "layer_band_gap_hse06_eV": 3.91, "layer_ionisation_energy_eV": 4.34, "layer_electron_affinity_eV": 2.02, "layer_magnetic_order": "antiferromagnetic", "layer_thickness_between_outermost_nuclei_Å": 11.16, "layer_strain_when_freed_percent": {"least": 0.0, "greatest": 0.3}, "layer_spacing_in_the_crystal_Å": 13.13, "shortest_contact_between_layers_Å": 3.19}, "structure": {"free_layer": {"layer_group_in_its_standard_setting": "p112/a", "cell": {"a": 6.199, "b": 8.728, "gamma": 106.69}, "columns": ["element", "x", "y", "height_Å", "moment_within_its_sphere_μB"], "atoms": [["Mn", 0.0, 0.75, -0.714, 4.13], ["Mn", 0.5, 0.25, -0.714, -4.13], ["Mn", 0.0, 0.25, 0.714, -4.13], ["Mn", 0.5, 0.75, 0.714, 4.13], ["H", 0.0294, 0.9962, -4.663, 0.0], ["H", 0.4706, 0.0038, -4.663, 0.0], ["H", 0.5294, 0.4962, -4.663, 0.0], ["H", 0.9706, 0.5038, -4.663, 0.0], ["H", 0.0294, 0.4962, 4.663, 0.0], ["H", 0.4706, 0.5038, 4.663, 0.0], ["H", 0.5294, 0.9962, 4.663, 0.0], ["H", 0.9706, 0.0038, 4.663, 0.0], ["C", 0.0151, 0.1126, -4.394, 0.0], ["C", 0.4849, 0.8874, -4.394, 0.0], ["C", 0.5151, 0.6126, -4.394, 0.0], ["C", 0.9849, 0.3874, -4.394, 0.0], ["C", 0.0091, 0.1701, -3.124, 0.0], ["C", 0.4909, 0.8299, -3.124, 0.0], ["C", 0.5091, 0.6701, -3.124, 0.0], ["C", 0.9909, 0.3299, -3.124, 0.0], ["C", 0.0382, 0.0725, -1.964, -0.01], ["C", 0.4618, 0.9275, -1.964, 0.01], ["C", 0.5382, 0.5725, -1.964, 0.01], ["C", 0.9618, 0.4275, -1.964, -0.01], ["C", 0.0382, 0.5725, 1.964, 0.01], ["C", 0.4618, 0.4275, 1.964, -0.01], ["C", 0.5382, 0.0725, 1.964, -0.01], ["C", 0.9618, 0.9275, 1.964, 0.01], ["C", 0.0091, 0.6701, 3.124, 0.0], ["C", 0.4909, 0.3299, 3.124, 0.0], ["C", 0.5091, 0.1701, 3.124, 0.0], ["C", 0.9909, 0.8299, 3.124, 0.0], ["C", 0.0151, 0.6126, 4.394, 0.0], ["C", 0.4849, 0.3874, 4.394, 0.0], ["C", 0.5151, 0.1126, 4.394, 0.0], ["C", 0.9849, 0.8874, 4.394, 0.0], ["O", 0.0212, 0.5763, -2.11, 0.01], ["O", 0.4788, 0.4238, -2.11, -0.01], ["O", 0.5212, 0.0762, -2.11, -0.01], ["O", 0.9788, 0.9237, -2.11, 0.01], ["O", 0.1312, 0.1429, -0.898, -0.02], ["O", 0.3688, 0.8571, -0.898, 0.02], ["O", 0.6312, 0.6429, -0.898, 0.02], ["O", 0.8688, 0.3571, -0.898, -0.02], ["O", 0.1312, 0.6429, 0.898, 0.02], ["O", 0.3688, 0.3571, 0.898, -0.02], ["O", 0.6312, 0.1429, 0.898, -0.02], ["O", 0.8688, 0.8571, 0.898, 0.02], ["O", 0.0212, 0.0762, 2.11, -0.01], ["O", 0.4788, 0.9237, 2.11, 0.01], ["O", 0.5212, 0.5763, 2.11, 0.01], ["O", 0.9788, 0.4238, 2.11, -0.01], ["S", 0.0, 0.25, -5.579, 0.0], ["S", 0.5, 0.75, -5.579, 0.0], ["S", 0.0, 0.75, 5.579, 0.0], ["S", 0.5, 0.25, 5.579, 0.0]], "relaxed_in": "r²SCAN+rVV10"}, "bulk_crystal": {"cell": {"a": 4.562, "b": 26.264, "c": 6.033, "beta": 110.16}, "sites": [["Mn", "4e", 0, 0.2228, 0.25], ["H", "8f", 0.2246, 0.4277, 0.9668], ["C", "8f", 0.071, 0.369, 0.1611], ["C", "8f", 0.1227, 0.4173, 0.0976], ["C", "8f", 0.1399, 0.3248, 0.0345], ["O", "8f", 0.0236, 0.2842, 0.4881], ["O", "8f", 0.1518, 0.1696, 0.0547], ["S", "4e", 0, 0.4624, 0.25]], "relaxed_in": "r²SCAN+rVV10", "starting_structure": "a measured one from the Crystallography Open Database"}}, "ground_state": {"method": "r²SCAN+rVV10", "program": "dft", "energy_above_hull_meV_per_atom": 200, "magnetic_order": "antiferromagnetic"}, "notes_on_the_results": {"notes": ["The layer's gap comes out indirect, with its valence top at k = (0, 0.5) and its conduction bottom at Γ, but by under 0.1 eV, too little for the method to settle.", "In HSE06, by the DFT code, at the same positions and without spin–orbit coupling, the layer's gap is 3.91 eV. The crystal's gap in HSE06 is 3.84 eV.", "The cell given is the layer's magnetic one, with 2 times the area of its chemical cell."]}, "run_times": {"this_property": ["r²SCAN+rVV10 single point, 8 runs (56 atoms, spin-polarised): from 23 s (12 k-points, cell with vacuum) to 35 s (36 k-points) on 16 vCPUs (AMD EPYC), summing to 3.9 min.", "r²SCAN+rVV10 relaxation in a fixed cell, 7 runs (56 atoms, spin-polarised): from 29 s (12 k-points, cell with vacuum, 5 steps) to 73 s (36 k-points, 8 steps) on 16 vCPUs (AMD EPYC), summing to 5.2 min.", "r²SCAN+rVV10 single point with band energies, 2 runs (56 atoms, 12 k-points, spin-polarised, cell with vacuum): 56 s (bands at 26 k-points) and 2.0 min (bands at 43 k-points) on 16 vCPUs (AMD EPYC).", "HSE06 single point (56 atoms, 6 k-points, spin-polarised, cell with vacuum): 52 s on 32 vCPUs (AMD EPYC).", "HSE06 single point with band energies (56 atoms, 16 k-points, bands at 3 k-points, spin-polarised): 1.7 min on 32 vCPUs (AMD EPYC).", "Together these used 4.6 vCPU-hours."]}}